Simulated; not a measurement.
{"formula": "SrMgPt4", "space_group": "F-43m", "property": "electric field gradients and quadrupole couplings", "method": {"name": "r²SCAN", "program": "dft", "known_error": "These runs use's own PAW data, which differ from the ground state's."}, "notes": ["The gradients are for atoms at rest. Vzz is the tensor's principal value of largest size.", "Spin–orbit coupling is left out, which can move the gradients at and beside Pt. In our tests it moved some heavy elements' by next to nothing, and Bi's in Bi₂Se₃ by over half.", "We haven't compared a gradient at Pt with measurement, so the known error doesn't cover it."], "values": {"sites": {"Sr": {"Vzz_1e21_V_per_m2": 0.0}, "Mg": {"Vzz_1e21_V_per_m2": 0.0}, "Pt": {"Vzz_1e21_V_per_m2": -23.4, "asymmetry": 0.0, "Vzz_axis": "along ⟨111⟩"}}}, "structure": {"cell": {"a": 7.64}, "sites": [["Sr", "4a", 0, 0, 0], ["Mg", "4c", 0.25, 0.25, 0.25], ["Pt", "16e", 0.6244, 0.6244, 0.6244]], "relaxed_in": "r²SCAN", "starting_structure": "a calculated one from the Alexandria database"}, "ground_state": {"method": "r²SCAN", "program": "dft", "energy_above_hull_meV_per_atom": 86, "magnetic_order": "none"}, "notes_on_the_results": {"notes": ["Among the atoms of Pt, Vzz lies along 4 different directions.", "By Löwdin's projections in the DFT code, Pt's d orbitals hold 9.06 electrons, and dxy + dx²−y² − (dxz + dyz)/2 − dz² is +0.19, with z along the axis of Vzz. These counts move charge from anions to cations, so they compare only between sites with like neighbours, and to about 0.03 electron. A positive imbalance makes Vzz more positive, but uneven p orbitals, which aren't counted, often outweigh it.", "The gradient at Pt is what is left of large parts that cancel."]}, "run_times": {"this_property": ["r²SCAN single point with electric field gradients (6 atoms, 15×15×15 k-mesh): 54 s on 4 vCPUs (Intel Xeon).", "r²SCAN single point with electric field gradients on a coarser k-mesh as a check (6 atoms, 12×12×12 k-mesh): 29 s on 4 vCPUs (Intel Xeon).", "r²SCAN single point (6 atoms, 9×9×9 k-mesh): 15 s on 4 vCPUs (Intel Xeon).", "Together these used 6.5 vCPU-minutes."]}}